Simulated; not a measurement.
{"formula": "Sc5Mg2Ag2Zn", "space_group": "P4/mbm", "property": "plasma frequency and Fermi velocity", "method": {"name": "r²SCAN", "program": "The DFT code and BoltzTraP2 26.3.1", "known_error": "In our tests on 28 metals, its plasma frequencies missed the measured ones by 13% in the median and were mostly too high, most of all in the magnets Fe and FeSn, at 1.7 and 2.6 times the measured."}, "notes": ["BoltzTraP2 interpolated the bands from 350 irreducible k-points. The sums over the Fermi surface are at 300 K, without spin–orbit coupling. The plasma frequency is Drude's, unscreened. All electrons are taken to have one mean free path λ, which isn't calculated. Correlations that make electrons heavier are left out."], "structure": {"cell": {"a": 11.442, "c": 3.38}, "sites": [["Sc", "2c", 0, 0.5, 0.5], ["Sc", "8j", 0.0469, 0.1928, 0.5], ["Mg", "4g", 0.18, 0.68, 0], ["Ag", "4g", 0.3664, 0.8664, 0], ["Zn", "2a", 0, 0, 0]], "relaxed_in": "r²SCAN", "starting_structure": "a calculated one from the Alexandria database"}, "values": {"plasma_frequency_eV": 2.68, "rms_fermi_velocity_1e5_m_per_s": 2.81, "resistivity_times_mean_free_path_1e-16_ohm_m2": 21.5, "lowest_plasma_frequency_eV": 2.3, "highest_plasma_frequency_eV": 3.3, "resistivity_times_mean_free_path_along_best_axis_1e-16_ohm_m2": 16.0, "resistivity_times_mean_free_path_along_worst_axis_1e-16_ohm_m2": 26.0}, "ground_state": {"method": "r²SCAN", "program": "dft", "energy_above_hull_meV_per_atom": 88, "magnetic_order": "none"}, "notes_on_the_results": {"notes": ["The plasma frequency is 2.30 eV in the ab plane and 3.30 along c, with a root mean square of 2.68. On their own k-mesh, these sums have 0.77 states per eV and atom at the Fermi level.", "The resistivity times λ is 26.0 × 10⁻¹⁶ Ω m² in the ab plane and 16.0 along c, with a harmonic mean of 21.5."]}, "run_times": {"this_property": ["r²SCAN single point with band energies, 7 runs (20 atoms, 108 k-points): from 15 s (bands at 30 k-points) to 80 s (bands at 320 k-points) on 16 vCPUs (Intel Xeon), summing to 6.0 min.", "BoltzTraP2, band interpolation and Boltzmann transport, 4 runs (20 atoms, 14 bands): from 5 s (150 irreducible k-points) to 7 s (350 irreducible k-points) on 4 vCPUs (AMD EPYC), summing to 24 s.", "Together these used 98 vCPU-minutes."]}}